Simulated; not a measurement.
{"formula": "Li2BaGeSe3S", "space_group": "Cm", "property": "effective masses", "method": {"name": "r²SCAN+rVV10 without spin–orbit coupling or phonons, as the bare bands' conductivity masses, averaged over each edge's carriers at 300 K", "program": "The DFT code and BoltzTraP2 26.3.1", "known_error": "In our tests against HSE06 with spin–orbit coupling, r²SCAN's mean masses were 8% off for the electrons of 12 semiconductors and 13% off for the holes of nine, which were mostly too light."}, "notes": ["A carrier's mass is the harmonic mean over directions.", "The distance to the next band is the least at one k-point, among the states within 0.1 eV of the edge.", "Coordinates of k are in the reciprocal axes of the conventional cell.", "The remaining notes are on the crystal's structure and ground state.", "The gap in r²SCAN+rVV10 is typically 20 to 30% too narrow, by our tests."], "values": {"electron_mass_mₑ": 0.42, "electron_masses_by_direction_mₑ": {"at 2° from a": 0.36, "along b": 0.45, "at 2° from the normal to the ab plane": 0.46}, "electron_density_of_states_mass_mₑ": 0.41, "effective_density_of_conduction_states_at_300_K_per_cm3": 6.7e+18, "conduction_bottom_at": "zone-boundary point k = (1, 0, −0.5)", "distance_to_the_next_conduction_band_eV": 2.24, "hole_mass_mₑ": 0.86, "hole_masses_by_direction_mₑ": {"at 12° from [101]": 0.68, "along b": 0.71, "at 7° from [10−1]": 1.7}, "hole_density_of_states_mass_mₑ": 0.88, "effective_density_of_valence_states_at_300_K_per_cm3": 2.1e+19, "valence_top_at": "zone-boundary point k = (1, 0, −0.5)", "distance_to_the_next_valence_band_eV": 0.45}, "structure": {"cell": {"a": 8.273, "b": 9.832, "c": 6.332, "beta": 130.17}, "sites": [["Li", "4b", 0, 0.2415, 0], ["Ba", "2a", 0.4876, 0, 0.4935], ["Ge", "2a", 0.9943, 0, 0.5149], ["Se", "2a", 0.6359, 0, 0.1134], ["Se", "4b", 0.1551, 0.1955, 0.5073], ["S", "2a", 0.0215, 0, 0.8876]], "relaxed_in": "r²SCAN+rVV10", "starting_structure": "a calculated one from the Open Quantum Materials Database"}, "ground_state": {"method": "r²SCAN+rVV10", "program": "dft", "energy_above_hull_meV_per_atom": 4, "magnetic_order": "none"}, "run_times": {"this_property": ["r²SCAN+rVV10 single point with band energies, 5 runs (8 atoms, 60 k-points): from 11 s (bands at 193 k-points) to 16 s (bands at 144 k-points) on 16 vCPUs (Intel Xeon), summing to 63 s.", "r²SCAN+rVV10 single point with band energies (8 atoms, 60 k-points, bands at 78 k-points): 17 s on 4 vCPUs (Intel Xeon).", "BoltzTraP2, band interpolation and Boltzmann transport (8 atoms, 3 bands, 475 irreducible k-points): 21 s on 4 vCPUs (AMD EPYC).", "Together these used 19 vCPU-minutes."]}}